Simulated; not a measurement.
{"formula": "Ba2GaGeN", "space_group": "P2_1/m", "property": "quasiparticle band gap", "method": {"name": "G₀W₀ from HSE06, without phonons or spin–orbit coupling", "program": "dft", "known_error": "In our tests on six crystals whose gaps in r²SCAN are too narrow to start from, G₀W₀ from HSE06 without spin–orbit coupling was 0.1 to 0.5 eV wider than the measured gap."}, "notes": ["The DFT code gives the quasiparticle levels, and our own scripts extrapolate them in plane waves and k-points and interpolate them onto a denser mesh of k-points.", "Coordinates of k are in the reciprocal axes of the conventional cell."], "structure": {"cell": {"a": 7.246, "b": 4.184, "c": 9.265, "beta": 108.86}, "sites": [["Ba", "2e", 0.1887, 0.25, 0.3819], ["Ba", "2e", 0.2033, 0.25, 0.9609], ["Ga", "2e", 0.5398, 0.25, 0.754], ["Ge", "2e", 0.6575, 0.25, 0.297], ["N", "2e", 0.8146, 0.25, 0.8281]], "relaxed_in": "r²SCAN+rVV10", "starting_structure": "a measured one from the Crystallography Open Database"}, "values": {"band_gap_eV": 0.59, "gap_type": "indirect", "valence_top_at": "Γ", "conduction_bottom_at": "near k = (0.49, 0.45, −0.46)", "least_direct_gap_eV": 0.98, "least_direct_gap_at": "near k = (0.5, 0.43, −0.47)", "numerical_error_eV": 0.06, "quasiparticle_weight_at_valence_top": 0.75, "quasiparticle_weight_at_conduction_bottom": 0.76, "gap_between_the_same_states_in_HSE06_eV": 0.37, "gap_between_the_same_states_with_bare_exchange_eV": 4.5}, "ground_state": {"method": "r²SCAN+rVV10", "program": "dft", "energy_above_hull_meV_per_atom": 0, "band_gap_eV": 0.1, "magnetic_order": "none"}, "notes_on_the_results": {"notes": ["On 64 k-points, with the screening and the empty bands cut off at 100 eV, G₀W₀'s gap is an unconverged 0.41 eV. Extrapolating the mesh, from 18 and 64 points, changes that by 0.00 eV. Extrapolating the basis, by runs with harder PAW files and cutoffs of up to 260 eV on a coarser mesh, and by a remainder that is fitted to higher cutoffs in small cells, changes it by +0.18 eV. An edge lies between the mesh's points, where the correction is interpolated. The numerical error is about ±0.06 eV, mostly from the basis.", "Spin–orbit coupling changes r²SCAN's gap by under 0.02 eV."]}, "run_times": {"this_property": ["G₀W₀@HSE06 quasiparticle energies with their ground state, 4 runs (10 atoms): from 35 s (18 k-points, 656 bands, 100 eV screening cutoff) to 1.9 min (2 k-points, 2,590 bands, 260 eV screening cutoff) on 16 vCPUs (AMD EPYC), summing to 3.9 min.", "G₀W₀@HSE06 quasiparticle energies with their ground state (10 atoms, 64 k-points, 656 bands, 100 eV screening cutoff): 74 s on 60 vCPUs (Intel Xeon).", "G₀W₀@HSE06 quasiparticle energies with their ground state (10 atoms, 2 k-points, 656 bands, 100 eV screening cutoff): 23 s on 4 vCPUs (AMD EPYC).", "r²SCAN+rVV10 single point with band energies (10 atoms, 96 k-points, bands at 23 k-points): 7 s on 16 vCPUs (AMD EPYC).", "r²SCAN single point, 2 runs (10 atoms): 8 s (36 k-points) and 14 s (144 k-points) on 4 vCPUs (AMD EPYC).", "r²SCAN single point with band energies (10 atoms, 96 k-points, bands at 160 k-points): 14 s on 16 vCPUs (AMD EPYC).", "r²SCAN single point with band energies, 3 runs (10 atoms, 96 k-points): from 12 s (bands at 2 k-points) to 14 s (bands at 22 k-points) on 4 vCPUs (AMD EPYC), summing to 39 s.", "r²SCAN+SOC single point with band energies (10 atoms, 60 k-points, with a search for the band edges over many further k-points): 16 s on 16 vCPUs (AMD EPYC).", "Together these used 2.5 vCPU-hours."]}}